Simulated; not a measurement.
{"formula": "SrMoO4", "space_group": "P2_1/c", "property": "point defect", "of": {"defect": "F on O's site", "site": ["O", "4e", 0.3373, 0.6043, 0.0128]}, "method": {"name": "HSE06 supercell at one k-point, with the atoms held where r²SCAN left them after a search in PBEsol, and corrected for its size", "program": "VASP 6.6.1, with our DFT code for the band gap and the permittivities, and pydefect 0.10.1 for the correction"}, "notes": ["The study in r²SCAN has these doubts. A charge more negative than −1 would be unusual for this defect, and isn't counted. Its last electrons may be trapped on the host's atoms beside it. Whether a charge more negative than −1 is stable isn't known, since that turns on an energy that this method can't give. The hybrid ran only on its structures, so a level beside a charge of −2 isn't settled here either.", "Only the nearest neighbours are listed, so longer bonds may be left out.", "In such a compound of Mo, HSE06's gap may be too wide as well as too narrow, and the levels' depths err with it.", "The remaining notes are on the crystal's structure and ground state.", "In a wide-gap oxide of Ti, V, Nb, Ta, Mo or W, the gap in r²SCAN is typically 0 to 15% below the measured edge of absorption, by our tests."], "caution": "Some of these results are doubtful; see the notes after them.", "values": {"host_band_gap_eV": 5.74, "stable_charges": null, "transition_levels": [{"charges": "+1/0", "above_valence_band_eV": 4.02, "below_conduction_band_eV": 1.72}]}, "structure": {"cell": {"a": 7.088, "b": 7.521, "c": 8.726, "beta": 126.66}, "sites": [["Sr", "4e", 0.1727, 0.1522, 0.2731], ["Mo", "4e", 0.3152, 0.6653, 0.1965], ["O", "4e", 0.1239, 0.6498, 0.6116], ["O", "4e", 0.1845, 0.0025, 0.7486], ["O", "4e", 0.3373, 0.6043, 0.0128], ["O", "4e", 0.392, 0.2188, 0.113]], "relaxed_in": "r²SCAN", "starting_structure": "a guess, made by putting other elements into another crystal's structure, and relaxing or resizing it with learned potentials"}, "ground_state": {"method": "r²SCAN", "program": "our DFT code", "energy_above_hull_meV_per_atom": 53, "magnetic_order": "none"}, "notes_on_the_results": {"notes": ["Charges from +1 to −3 were calculated, in a supercell of 72 atoms whose images lie 10.3 Å apart. There, at one mean-value k-point, away from Γ, VASP relaxed 18 defect structures with PBEsol, and then, with r²SCAN, the best at each charge that the defect held. A relaxation stops, often at its first step in the second functional, once it is predicted to gain under 4 meV more in the first or 8 meV in the second, and that gain is counted. One that runs out of steps may have up to 50 meV left. The size correction (after Kumagai and Oba) uses a static permittivity of 7.6 to 11.5 by axis. Of three sites it is on the one that is lowest at a charge of +1, by 0.18 and 0.24 eV in PBEsol. Its other charges were started only there, and on another site its levels may differ. Of the four sites that O has, only three were calculated.", "VASP then ran HSE06 on four of the defect's structures and on the perfect cell, with the atoms held. Those are the states that were stable in r²SCAN or might become so, and the hybrid hasn't tested any other charge. The valence-band top is the perfect cell's highest level, moved by r²SCAN's step from its k-point to the true top, and the gap of 5.7 eV is HSE06's by our DFT code.", "At a charge of −1 it was run only without spin, between two states that have spin. So a lower state there may have been missed, and the level that skips it isn't settled.", "As the Fermi level rises through the gap, the defect's charge seems to go from +1 to 0, then −2. (+1/0) lies 4.02 eV above the valence-band top and 1.72 eV below the conduction-band bottom. (0/−2) isn't settled, and came out 5.19 eV above the valence-band top and 0.55 eV below the conduction-band bottom. It takes more than one electron at once, but there the charge −1 lies 0.09 eV higher, so near that a negative U isn't shown.", "Counting from the valence-band top, the study from r²SCAN's energies, in the same gap, has (+1/0) at 4.17 eV; (0/−1) at 5.04 eV; (−1/−2) at 5.28 eV. Not all of that study's levels are settled.", "At a charge of +1, it has 1 Mo at 2.01 Å and 2 Sr at 2.64 to 2.74 Å, where O had 1 Mo at 1.76 Å and 2 Sr at 2.56 to 2.82 Å, and lies 0.4 Å off the site, and 3 O atoms have moved 0.6 to 0.8 Å towards the defect's site. At a charge of 0, with one unpaired electron and 81% of the atoms' spin on one Mo, it has 1 Mo at 2.08 Å and 2 Sr at 2.55 to 2.72 Å, where O had 1 Mo at 1.76 Å and 2 Sr at 2.56 to 2.82 Å, and lies 0.3 Å off the site. At a charge of −2, with one unpaired electron and 88% of the atoms' spin on two Mo, it has 1 Mo at 2.18 Å and 2 Sr at 2.48 to 2.61 Å, where O had 1 Mo at 1.76 Å and 1 Sr at 2.56 Å, and one O atom has moved 0.8 Å towards the defect's site.", "At a charge of −1, HSE06 leaves a force of 1.4 eV/Å, net of any in the perfect cell, on an atom of a localised state that misses being stable by 0.09 eV, so that state might gain up to some tenths of an eV by relaxing.", "The remaining notes are on the crystal's structure and ground state.", "The crystal lies 53 meV per atom above another structure of this formula, one from the Materials Project in space group I4_1/a."], "on_the_method": {"known_error": "Twenty donors' levels were 0.13 eV from measured ones on average, but the eight deeper than 0.1 eV were 0.3 off and the worst 1.2."}}, "run_times": {"this_property": ["Our DFT code, r²SCAN single point (24 atoms, 30 k-points): 12 s on 4 vCPUs (AMD EPYC).", "Our DFT code, HSE06 single point with band energies (24 atoms, 20 k-points, bands at 5 k-points): 2.6 min on 16 vCPUs (AMD EPYC).", "Our DFT code, r²SCAN single point with band energies (24 atoms, 48 k-points, bands at 4 k-points): 15 s on 4 vCPUs (AMD EPYC).", "Our DFT code, r²SCAN DFPT Γ-point phonons, permittivity and Born charges with their ground state (24 atoms, 30 k-points, further k-points of its own for the field's response): 71 s on 16 vCPUs (AMD EPYC).", "pydefect, finite-size charge corrections, 21 runs: 2 to 3 s each on 4 vCPUs, summing to 51 s.", "Its runs, timed or not, include those on the perfect crystal, and the semilocal search for the defect's structures."]}}